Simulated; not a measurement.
{"material": "amorphous In₀.₅Y₀.₅O₁.₂₉N₀.₁₄ on GaN", "family": "amorphous insulators on GaN and silicon carbide", "design": {"channel": "GaN", "host": "In", "guest": "Y", "share": 0.5, "nitrogen": 0.1}, "what": "one periodic stack of amorphous In₀.₅Y₀.₅O₁.₂₉N₀.₁₄ and GaN(0001), with two interfaces", "formula": "Ga120In24Y24H18N128O69", "method": "Quenched from the melt with the learned potential PET-MAD, and partly relaxed in r²SCAN with the channel's inner planes held. The barriers use this stack's line-up, HSE06 edges for the channel, and dielectric-dependent PBE0 edges for the vibrating glass. The channel is two mirrored halves, whose backs are capped with hydrogen and face each other across a gap.", "check_against_measurements": {"summary": "Barriers for holes were compared with 18 photoemission values from three groups, mostly of simple oxides on GaN. A change of insulator within one group's values was 0.63 eV off, against 1.03 eV for predicting no change, but among the metal oxides alone it was hardly better than predicting no change. Barriers for electrons failed the same check (1.6 eV off, no better than no change), and oxynitrides, the interface's own dipole and the other properties are unchecked.", "properties": {"barrier for holes": {"bar": "missed, with an error in a change of 0.63 eV, where 0.5 was allowed and predicting no change gives 1.03", "least_change_taken_as_resolved": "0.65 eV"}}, "failed": {"barrier for electrons": "an error in a change of 1.63 eV, against a bar of 0.50 and 1.60 for predicting no change"}}, "known_limit": "Against 12 measured cases on GaN and SiC, ten of this method's conduction edges were within about 0.8 eV, as often high as low. MgO's was about 3 eV too low, and that of an oxide of Al and Ti 1.5 eV too high. So a change in the barrier for electrons between insulators was no better than predicting none.", "caveats": ["By our own rule, a cell is partly crystallised if its cations' strongest Bragg peak is over half a perfect crystal's. Glassy ones have 0.15 to 0.4 of it, and some lie between.", "The hybrid's gaps of these glasses can miss those of real films by about 2 eV either way. Silica's is 9.9 eV against a measured 8.9 (Afanas'ev and Stesmans, 2000), and MgO's barriers on GaN are 2.3 eV for holes and 0.1 for electrons, against a measured 1.2 and 2.8 (Supardan and colleagues, 2019)."], "quench_ps": 13.8, "partly_crystallised": false, "strongest_bragg_peak_of_the_cations": 0.318, "barriers_ev": {"electrons": -0.633, "holes": 0.893}, "r2scan_gap_at_one_k_point_ev": 1.522, "largest_force_left_ev_angstrom": 0.03, "structure_from_learned_potential": {"lattice_angstrom": [[9.567, 5.524, 0.0], [-9.567, 5.524, 0.0], [0.0, 0.0, 48.213]], "sites_fractional": [["Ga", 0.005, 0.5043, 0.584], ["Ga", 0.1667, 0.8368, 0.5821], ["Ga", 0.9993, 0.0019, 0.5824], ["Ga", 0.1642, 0.3383, 0.5835], ["Ga", 0.3377, 0.6763, 0.5826], ["Ga", 0.3364, 0.1698, 0.5829], ["Ga", 0.4978, 0.5008, 0.5805], ["Ga", 0.6664, 0.8324, 0.5827], ["Ga", 0.502, 0.0033, 0.5825], ["Ga", 0.6714, 0.3364, 0.5816], ["Ga", 0.8365, 0.6745, 0.5795], ["Ga", 0.8307, 0.1617, 0.579], ["N", 0.1673, 0.6699, 0.5692], ["N", 0.3345, 0.0031, 0.5693], ["N", 0.1686, 0.1722, 0.5702], ["N", 0.3298, 0.5039, 0.5692], ["N", 0.5034, 0.8382, 0.5684], ["N", 0.5026, 0.3343, 0.5688], ["N", 0.6654, 0.6669, 0.5681], ["N", 0.8331, 0.9956, 0.5678], ["N", 0.6661, 0.1689, 0.5681], ["N", 0.8384, 0.5046, 0.5692], ["N", 0.0044, 0.8402, 0.5677], ["N", 0.9985, 0.3353, 0.5689], ["Ga", 0.1667, 0.6669, 0.5286], ["Ga", 0.3337, 0.0004, 0.5286], ["Ga", 0.167, 0.1677, 0.5289], ["Ga", 0.3321, 0.5005, 0.5285], ["Ga", 0.5006, 0.8339, 0.5283], ["Ga", 0.5002, 0.333, 0.5282], ["Ga", 0.6663, 0.6672, 0.5278], ["Ga", 0.8333, 0.9984, 0.5278], ["Ga", 0.6656, 0.1665, 0.5279], ["Ga", 0.8345, 0.5003, 0.5284], ["Ga", 0.0013, 0.8349, 0.5277], ["Ga", 0.0005, 0.3344, 0.5284], ["N", 0.0, 0.5, 0.5148], ["N", 0.1667, 0.8333, 0.5148], ["N", 0.0, 0.0, 0.5148], ["N", 0.1667, 0.3333, 0.5148], ["N", 0.3333, 0.6667, 0.5148], ["N", 0.3333, 0.1667, 0.5148], ["N", 0.5, 0.5, 0.5148], ["N", 0.6667, 0.8333, 0.5148], ["N", 0.5, 0.0, 0.5148], ["N", 0.6667, 0.3333, 0.5148], ["N", 0.8333, 0.6667, 0.5148], ["N", 0.8333, 0.1667, 0.5148], ["Ga", 0.0, 0.5, 0.4742], ["Ga", 0.1667, 0.8333, 0.4742], ["Ga", 0.0, 0.0, 0.4742], ["Ga", 0.1667, 0.3333, 0.4742], ["Ga", 0.3333, 0.6667, 0.4742], ["Ga", 0.3333, 0.1667, 0.4742], ["Ga", 0.5, 0.5, 0.4742], ["Ga", 0.6667, 0.8333, 0.4742], ["Ga", 0.5, 0.0, 0.4742], ["Ga", 0.6667, 0.3333, 0.4742], ["Ga", 0.8333, 0.6667, 0.4742], ["Ga", 0.8333, 0.1667, 0.4742], ["N", 0.1667, 0.6667, 0.4609], ["N", 0.3333, 1.0, 0.4609], ["N", 0.1667, 0.1667, 0.4609], ["N", 0.3333, 0.5, 0.4609], ["N", 0.5, 0.8333, 0.4609], ["N", 0.5, 0.3333, 0.4609], ["N", 0.6667, 0.6667, 0.4609], ["N", 0.8333, 1.0, 0.4609], ["N", 0.6667, 0.1667, 0.4609], ["N", 0.8333, 0.5, 0.4609], ["N", 0.0, 0.8333, 0.4609], ["N", 1.0, 0.3333, 0.4609], ["Ga", 0.1667, 0.6667, 0.4203], ["Ga", 0.3333, 1.0, 0.4203], ["Ga", 0.1667, 0.1667, 0.4203], ["Ga", 0.3333, 0.5, 0.4203], ["Ga", 0.5, 0.8333, 0.4203], ["Ga", 0.5, 0.3333, 0.4203], ["Ga", 0.6667, 0.6667, 0.4203], ["Ga", 0.8333, 1.0, 0.4203], ["Ga", 0.6667, 0.1667, 0.4203], ["Ga", 0.8333, 0.5, 0.4203], ["Ga", 0.0, 0.8333, 0.4203], ["Ga", 1.0, 0.3333, 0.4203], ["N", 0.0, 0.5, 0.4071], ["N", 0.1667, 0.8333, 0.4071], ["N", 0.0, 0.0, 0.4071], ["N", 0.1667, 0.3333, 0.4071], ["N", 0.3333, 0.6667, 0.4071], ["N", 0.3333, 0.1667, 0.4071], ["N", 0.5, 0.5, 0.4071], ["N", 0.6667, 0.8333, 0.4071], ["N", 0.5, 0.0, 0.4071], ["N", 0.6667, 0.3333, 0.4071], ["N", 0.8333, 0.6667, 0.4071], ["N", 0.8333, 0.1667, 0.4071], ["Ga", 0.0, 0.5, 0.3665], ["Ga", 0.1667, 0.8333, 0.3665], ["Ga", 0.0, 0.0, 0.3665], ["Ga", 0.1667, 0.3333, 0.3665], ["Ga", 0.3333, 0.6667, 0.3665], ["Ga", 0.3333, 0.1667, 0.3665], ["Ga", 0.5, 0.5, 0.3665], ["Ga", 0.6667, 0.8333, 0.3665], ["Ga", 0.5, 0.0, 0.3665], ["Ga", 0.6667, 0.3333, 0.3665], ["Ga", 0.8333, 0.6667, 0.3665], ["Ga", 0.8333, 0.1667, 0.3665], ["N", 0.1667, 0.6667, 0.3532], ["N", 0.3333, 1.0, 0.3532], ["N", 0.1667, 0.1667, 0.3532], ["N", 0.3333, 0.5, 0.3532], ["N", 0.5, 0.8333, 0.3532], ["N", 0.5, 0.3333, 0.3532], ["N", 0.6667, 0.6667, 0.3532], ["N", 0.8333, 1.0, 0.3532], ["N", 0.6667, 0.1667, 0.3532], ["N", 0.8333, 0.5, 0.3532], ["N", 0.0, 0.8333, 0.3532], ["N", 1.0, 0.3333, 0.3532], ["H", 0.3333, 1.0, 0.332], ["H", 0.1667, 0.1667, 0.332], ["H", 0.3333, 0.5, 0.332], ["H", 0.5, 0.8333, 0.332], ["H", 0.6667, 0.6667, 0.332], ["H", 0.6667, 0.1667, 0.332], ["H", 0.8333, 0.5, 0.332], ["H", 0.0, 0.8333, 0.332], ["H", 1.0, 0.3333, 0.332], ["Ga", 0.0044, 0.5034, 0.9998], ["Ga", 0.1673, 0.8341, 0.0021], ["Ga", 0.0046, 0.0022, 0.9974], ["Ga", 0.1711, 0.3378, 0.9978], ["Ga", 0.3398, 0.6684, 0.9971], ["Ga", 0.3347, 0.1617, 0.9979], ["Ga", 0.5014, 0.4966, 1.0], ["Ga", 0.6717, 0.8355, 0.9998], ["Ga", 0.5047, 0.9986, 0.9999], ["Ga", 0.6698, 0.3349, 0.0023], ["Ga", 0.8371, 0.6681, 0.0032], ["Ga", 0.8352, 0.1682, 0.9989], ["N", 0.1724, 0.6673, 0.0128], ["N", 0.3379, 0.9999, 0.0134], ["N", 0.1704, 0.169, 0.0116], ["N", 0.3366, 0.5017, 0.0124], ["N", 0.5039, 0.8317, 0.013], ["N", 0.4988, 0.3294, 0.0134], ["N", 0.6666, 0.6664, 0.0134], ["N", 0.8383, 0.003, 0.0121], ["N", 0.6696, 0.1659, 0.0134], ["N", 0.8385, 0.501, 0.0146], ["N", 0.0025, 0.8391, 0.0143], ["N", 0.0024, 0.3344, 0.0121], ["Ga", 0.168, 0.6664, 0.0535], ["Ga", 0.3346, 0.001, 0.0537], ["Ga", 0.1674, 0.1672, 0.0526], ["Ga", 0.3335, 0.5003, 0.053], ["Ga", 0.5, 0.8325, 0.0534], ["Ga", 0.4989, 0.3324, 0.0537], ["Ga", 0.6658, 0.6666, 0.0539], ["Ga", 0.8346, 0.0005, 0.0531], ["Ga", 0.6671, 0.1659, 0.0538], ["Ga", 0.8345, 0.4999, 0.0545], ["Ga", 0.0007, 0.8353, 0.0543], ["Ga", 0.0006, 0.3333, 0.0531], ["N", 0.0, 0.5, 0.0671], ["N", 0.1667, 0.8333, 0.0671], ["N", 0.0, 0.0, 0.0671], ["N", 0.1667, 0.3333, 0.0671], ["N", 0.3333, 0.6667, 0.0671], ["N", 0.3333, 0.1667, 0.0671], ["N", 0.5, 0.5, 0.0671], ["N", 0.6667, 0.8333, 0.0671], ["N", 0.5, 0.0, 0.0671], ["N", 0.6667, 0.3333, 0.0671], ["N", 0.8333, 0.6667, 0.0671], ["N", 0.8333, 0.1667, 0.0671], ["Ga", 0.0, 0.5, 0.1077], ["Ga", 0.1667, 0.8333, 0.1077], ["Ga", 0.0, 0.0, 0.1077], ["Ga", 0.1667, 0.3333, 0.1077], ["Ga", 0.3333, 0.6667, 0.1077], ["Ga", 0.3333, 0.1667, 0.1077], ["Ga", 0.5, 0.5, 0.1077], ["Ga", 0.6667, 0.8333, 0.1077], ["Ga", 0.5, 0.0, 0.1077], ["Ga", 0.6667, 0.3333, 0.1077], ["Ga", 0.8333, 0.6667, 0.1077], ["Ga", 0.8333, 0.1667, 0.1077], ["N", 0.1667, 0.6667, 0.121], ["N", 0.3333, 1.0, 0.121], ["N", 0.1667, 0.1667, 0.121], ["N", 0.3333, 0.5, 0.121], ["N", 0.5, 0.8333, 0.121], ["N", 0.5, 0.3333, 0.121], ["N", 0.6667, 0.6667, 0.121], ["N", 0.8333, 1.0, 0.121], ["N", 0.6667, 0.1667, 0.121], ["N", 0.8333, 0.5, 0.121], ["N", 0.0, 0.8333, 0.121], ["N", 1.0, 0.3333, 0.121], ["Ga", 0.1667, 0.6667, 0.1616], ["Ga", 0.3333, 1.0, 0.1616], ["Ga", 0.1667, 0.1667, 0.1616], ["Ga", 0.3333, 0.5, 0.1616], ["Ga", 0.5, 0.8333, 0.1616], ["Ga", 0.5, 0.3333, 0.1616], ["Ga", 0.6667, 0.6667, 0.1616], ["Ga", 0.8333, 1.0, 0.1616], ["Ga", 0.6667, 0.1667, 0.1616], ["Ga", 0.8333, 0.5, 0.1616], ["Ga", 0.0, 0.8333, 0.1616], ["Ga", 1.0, 0.3333, 0.1616], ["N", 0.0, 0.5, 0.1749], ["N", 0.1667, 0.8333, 0.1749], ["N", 0.0, 0.0, 0.1749], ["N", 0.1667, 0.3333, 0.1749], ["N", 0.3333, 0.6667, 0.1749], ["N", 0.3333, 0.1667, 0.1749], ["N", 0.5, 0.5, 0.1749], ["N", 0.6667, 0.8333, 0.1749], ["N", 0.5, 0.0, 0.1749], ["N", 0.6667, 0.3333, 0.1749], ["N", 0.8333, 0.6667, 0.1749], ["N", 0.8333, 0.1667, 0.1749], ["Ga", 0.0, 0.5, 0.2155], ["Ga", 0.1667, 0.8333, 0.2155], ["Ga", 0.0, 0.0, 0.2155], ["Ga", 0.1667, 0.3333, 0.2155], ["Ga", 0.3333, 0.6667, 0.2155], ["Ga", 0.3333, 0.1667, 0.2155], ["Ga", 0.5, 0.5, 0.2155], ["Ga", 0.6667, 0.8333, 0.2155], ["Ga", 0.5, 0.0, 0.2155], ["Ga", 0.6667, 0.3333, 0.2155], ["Ga", 0.8333, 0.6667, 0.2155], ["Ga", 0.8333, 0.1667, 0.2155], ["N", 0.1667, 0.6667, 0.2287], ["N", 0.3333, 1.0, 0.2287], ["N", 0.1667, 0.1667, 0.2287], ["N", 0.3333, 0.5, 0.2287], ["N", 0.5, 0.8333, 0.2287], ["N", 0.5, 0.3333, 0.2287], ["N", 0.6667, 0.6667, 0.2287], ["N", 0.8333, 1.0, 0.2287], ["N", 0.6667, 0.1667, 0.2287], ["N", 0.8333, 0.5, 0.2287], ["N", 0.0, 0.8333, 0.2287], ["N", 1.0, 0.3333, 0.2287], ["H", 0.3333, 1.0, 0.2499], ["H", 0.1667, 0.1667, 0.2499], ["H", 0.3333, 0.5, 0.2499], ["H", 0.5, 0.8333, 0.2499], ["H", 0.6667, 0.6667, 0.2499], ["H", 0.6667, 0.1667, 0.2499], ["H", 0.8333, 0.5, 0.2499], ["H", 0.0, 0.8333, 0.2499], ["H", 1.0, 0.3333, 0.2499], ["Y", 0.7263, 0.5337, 0.701], ["O", 0.1989, 0.735, 0.9171], ["In", 0.8438, 0.3751, 0.7545], ["O", 0.3941, 0.0044, 0.7802], ["In", 0.3278, 0.8728, 0.6444], ["N", 0.9325, 0.0552, 0.7239], ["O", 0.0155, 0.4212, 0.7251], ["In", 0.6888, 0.9611, 0.8469], ["O", 0.5045, 0.9786, 0.962], ["O", 0.9292, 0.666, 0.6763], ["O", 0.0071, 0.0081, 0.621], ["O", 0.8215, 0.179, 0.7731], ["Y", 0.5223, 0.8336, 0.9317], ["Y", 0.184, 0.5254, 0.9306], ["Y", 0.186, 0.5077, 0.7592], ["Y", 0.2642, 0.8063, 0.8741], ["In", 0.354, 0.6082, 0.8373], ["O", 0.2633, 0.7278, 0.8319], ["In", 0.5909, 0.1718, 0.6942], ["O", 0.8281, 0.6771, 0.9086], ["O", 0.8774, 0.5679, 0.7345], ["O", 0.9486, 0.7335, 0.8042], ["Y", 0.0494, 0.6224, 0.8208], ["O", 0.8524, 0.7, 0.6173], ["O", 0.6887, 0.8427, 0.9606], ["Y", 0.9456, 0.0821, 0.7713], ["O", 0.052, 0.7567, 0.8595], ["Y", 0.8192, 0.2693, 0.8179], ["O", 0.0276, 0.2566, 0.8301], ["N", 0.3124, 0.1893, 0.7355], ["O", 0.8464, 0.6734, 0.9657], ["O", 0.4454, 0.9594, 0.906], ["In", 0.7429, 0.8802, 0.7158], ["Y", 0.1678, 0.1751, 0.6443], ["Y", 0.0014, 0.6874, 0.9367], ["O", 0.3428, 0.1838, 0.622], ["N", 0.6409, 0.2396, 0.735], ["O", 0.8272, 0.1708, 0.9596], ["In", 0.9553, 0.2372, 0.7043], ["O", 0.6792, 0.3444, 0.9644], ["In", 0.8691, 0.0421, 0.9343], ["N", 0.2434, 0.5151, 0.881], ["O", 0.6246, 0.0392, 0.813], ["In", 0.9115, 0.3009, 0.6392], ["O", 0.513, 0.3149, 0.6843], ["O", 0.9981, 0.4783, 0.7859], ["O", 0.5416, 0.7598, 0.8568], ["O", 0.55, 0.6493, 0.9119], ["O", 0.6176, 0.2918, 0.8447], ["O", 0.3709, 0.0206, 0.8548], ["Y", 0.3515, 0.3827, 0.7052], ["Y", 0.6584, 0.9902, 0.6471], ["O", 0.5175, 0.489, 0.9617], ["In", 0.5187, 0.3506, 0.6405], ["O", 0.0061, 0.5113, 0.9607], ["O", 0.6963, 0.6768, 0.725], ["N", 0.0115, 0.5056, 0.6251], ["In", 0.0011, 0.8427, 0.6445], ["In", 0.19, 0.2012, 0.9373], ["O", 0.3656, 0.2955, 0.9084], ["O", 0.013, 0.0222, 0.9584], ["O", 0.6696, 0.5509, 0.6584], ["O", 0.1054, 0.0498, 0.7986], ["In", 0.5527, 0.6528, 0.647], ["In", 0.6851, 0.6618, 0.9438], ["Y", 0.5878, 0.443, 0.8205], ["O", 0.7731, 0.8522, 0.7724], ["O", 0.0351, 0.2025, 0.9097], ["In", 0.2323, 0.0306, 0.7668], ["O", 0.7619, 0.1583, 0.8636], ["In", 0.7196, 0.7562, 0.8818], ["O", 0.4775, 0.9713, 0.6778], ["In", 0.1208, 0.056, 0.7122], ["In", 0.8258, 0.3365, 0.9403], ["O", 0.4043, 0.2505, 0.7991], ["In", 0.4684, 0.1102, 0.8182], ["Y", 0.5974, 0.0419, 0.7648], ["O", 0.1336, 0.2928, 0.7686], ["O", 0.1345, 0.3344, 0.623], ["Y", 0.4052, 0.7326, 0.7029], ["N", 0.3701, 0.5438, 0.6725], ["O", 0.9232, 0.4483, 0.8477], ["O", 0.1342, 0.989, 0.6726], ["O", 0.1789, 0.3586, 0.9595], ["O", 0.6809, 0.317, 0.7901], ["O", 0.6565, 0.824, 0.6208], ["O", 0.3459, 0.7054, 0.6206], ["In", 0.2137, 0.5424, 0.6464], ["O", 0.0709, 0.8701, 0.7396], ["O", 0.4737, 0.4854, 0.618], ["Y", 0.81, 0.5012, 0.8792], ["O", 0.5673, 0.8646, 0.7382], ["O", 0.8393, 0.9001, 0.8499], ["O", 0.812, 0.1277, 0.6162], ["O", 0.6634, 0.5619, 0.8607], ["O", 0.6865, 0.3484, 0.6208], ["O", 0.3556, 0.5701, 0.7931], ["Y", 0.0143, 0.8972, 0.834], ["Y", 0.2213, 0.2942, 0.8079], ["N", 0.3334, 0.1471, 0.9578], ["O", 0.1509, 0.8387, 0.9645], ["Y", 0.0831, 0.6962, 0.7121], ["O", 0.3517, 0.6709, 0.9585], ["O", 0.7239, 0.9289, 0.9045], ["O", 0.9548, 0.4507, 0.9072], ["O", 0.6305, 0.8263, 0.6789], ["O", 0.6615, 0.3261, 0.9087], ["O", 0.1448, 0.2491, 0.6868], ["Y", 0.8567, 0.7137, 0.7638], ["In", 0.5178, 0.3035, 0.7599], ["O", 0.3842, 0.5488, 0.733], ["Y", 0.0192, 0.3266, 0.8737], ["Y", 0.4246, 0.4736, 0.8834], ["In", 0.8467, 0.5389, 0.6391], ["O", 0.3937, 0.4326, 0.8377], ["O", 0.5036, 0.0068, 0.6207], ["Y", 0.5423, 0.6705, 0.7646], ["Y", 0.5677, 0.1472, 0.8804], ["In", 0.5118, 0.3186, 0.9402], ["O", 0.2493, 0.7045, 0.7346], ["In", 0.3299, 0.9623, 0.9425], ["N", 0.7943, 0.2001, 0.6752], ["O", 0.6228, 0.5283, 0.7756], ["O", 0.2243, 0.7123, 0.675], ["O", 0.1624, 0.8456, 0.6207]]}, "structure_after_r2scan": {"lattice_angstrom": [[9.567, 5.524, 0.0], [-9.567, 5.524, 0.0], [0.0, 0.0, 48.213]], "sites_fractional": [["Ga", 0.0008, 0.4998, 0.5844], ["Ga", 0.1636, 0.8342, 0.5821], ["Ga", 0.9981, 0.0013, 0.5821], ["Ga", 0.1639, 0.3375, 0.5827], ["Ga", 0.3349, 0.673, 0.5829], ["Ga", 0.3329, 0.1673, 0.5831], ["Ga", 0.4958, 0.4986, 0.5802], ["Ga", 0.6634, 0.8297, 0.583], ["Ga", 0.4986, 0.0005, 0.583], ["Ga", 0.6689, 0.3341, 0.5813], ["Ga", 0.8343, 0.6743, 0.5794], ["Ga", 0.8294, 0.1585, 0.5803], ["N", 0.1643, 0.6667, 0.5696], ["N", 0.3319, 0.0009, 0.5694], ["N", 0.1673, 0.1706, 0.5697], ["N", 0.3295, 0.5035, 0.5687], ["N", 0.5005, 0.836, 0.5688], ["N", 0.5004, 0.3314, 0.5688], ["N", 0.6633, 0.6655, 0.5679], ["N", 0.8305, 0.9935, 0.5681], ["N", 0.6647, 0.1665, 0.5687], ["N", 0.8357, 0.5034, 0.5695], ["N", 0.0027, 0.839, 0.5676], ["N", 0.9953, 0.3323, 0.569], ["Ga", 0.1663, 0.6663, 0.5288], ["Ga", 0.3334, 0.0003, 0.5287], ["Ga", 0.167, 0.1675, 0.5287], ["Ga", 0.3321, 0.5007, 0.5283], ["Ga", 0.5002, 0.8337, 0.5285], ["Ga", 0.4999, 0.3326, 0.5282], ["Ga", 0.666, 0.6672, 0.5278], ["Ga", 0.8328, 0.9983, 0.528], ["Ga", 0.6658, 0.1661, 0.5281], ["Ga", 0.8344, 0.5003, 0.5284], ["Ga", 0.0013, 0.8349, 0.5277], ["Ga", 0.9997, 0.3338, 0.5285], ["N", 0.0, 0.5, 0.5148], ["N", 0.1667, 0.8333, 0.5148], ["N", 0.0, 0.0, 0.5148], ["N", 0.1667, 0.3333, 0.5148], ["N", 0.3333, 0.6667, 0.5148], ["N", 0.3333, 0.1667, 0.5148], ["N", 0.5, 0.5, 0.5148], ["N", 0.6667, 0.8333, 0.5148], ["N", 0.5, 0.0, 0.5148], ["N", 0.6667, 0.3333, 0.5148], ["N", 0.8333, 0.6667, 0.5148], ["N", 0.8333, 0.1667, 0.5148], ["Ga", 0.0, 0.5, 0.4742], ["Ga", 0.1667, 0.8333, 0.4742], ["Ga", 0.0, 0.0, 0.4742], ["Ga", 0.1667, 0.3333, 0.4742], ["Ga", 0.3333, 0.6667, 0.4742], ["Ga", 0.3333, 0.1667, 0.4742], ["Ga", 0.5, 0.5, 0.4742], ["Ga", 0.6667, 0.8333, 0.4742], ["Ga", 0.5, 0.0, 0.4742], ["Ga", 0.6667, 0.3333, 0.4742], ["Ga", 0.8333, 0.6667, 0.4742], ["Ga", 0.8333, 0.1667, 0.4742], ["N", 0.1667, 0.6667, 0.4609], ["N", 0.3333, 1.0, 0.4609], ["N", 0.1667, 0.1667, 0.4609], ["N", 0.3333, 0.5, 0.4609], ["N", 0.5, 0.8333, 0.4609], ["N", 0.5, 0.3333, 0.4609], ["N", 0.6667, 0.6667, 0.4609], ["N", 0.8333, 1.0, 0.4609], ["N", 0.6667, 0.1667, 0.4609], ["N", 0.8333, 0.5, 0.4609], ["N", 0.0, 0.8333, 0.4609], ["N", 1.0, 0.3333, 0.4609], ["Ga", 0.1667, 0.6667, 0.4203], ["Ga", 0.3333, 1.0, 0.4203], ["Ga", 0.1667, 0.1667, 0.4203], ["Ga", 0.3333, 0.5, 0.4203], ["Ga", 0.5, 0.8333, 0.4203], ["Ga", 0.5, 0.3333, 0.4203], ["Ga", 0.6667, 0.6667, 0.4203], ["Ga", 0.8333, 1.0, 0.4203], ["Ga", 0.6667, 0.1667, 0.4203], ["Ga", 0.8333, 0.5, 0.4203], ["Ga", 0.0, 0.8333, 0.4203], ["Ga", 1.0, 0.3333, 0.4203], ["N", 0.0, 0.5, 0.4071], ["N", 0.1667, 0.8333, 0.4071], ["N", 0.0, 0.0, 0.4071], ["N", 0.1667, 0.3333, 0.4071], ["N", 0.3333, 0.6667, 0.4071], ["N", 0.3333, 0.1667, 0.4071], ["N", 0.5, 0.5, 0.4071], ["N", 0.6667, 0.8333, 0.4071], ["N", 0.5, 0.0, 0.4071], ["N", 0.6667, 0.3333, 0.4071], ["N", 0.8333, 0.6667, 0.4071], ["N", 0.8333, 0.1667, 0.4071], ["Ga", 0.0, 0.5, 0.3665], ["Ga", 0.1667, 0.8333, 0.3665], ["Ga", 0.0, 0.0, 0.3665], ["Ga", 0.1667, 0.3333, 0.3665], ["Ga", 0.3333, 0.6667, 0.3665], ["Ga", 0.3333, 0.1667, 0.3665], ["Ga", 0.5, 0.5, 0.3665], ["Ga", 0.6667, 0.8333, 0.3665], ["Ga", 0.5, 0.0, 0.3665], ["Ga", 0.6667, 0.3333, 0.3665], ["Ga", 0.8333, 0.6667, 0.3665], ["Ga", 0.8333, 0.1667, 0.3665], ["N", 0.1667, 0.6667, 0.3532], ["N", 0.3333, 1.0, 0.3532], ["N", 0.1667, 0.1667, 0.3532], ["N", 0.3333, 0.5, 0.3532], ["N", 0.5, 0.8333, 0.3532], ["N", 0.5, 0.3333, 0.3532], ["N", 0.6667, 0.6667, 0.3532], ["N", 0.8333, 1.0, 0.3532], ["N", 0.6667, 0.1667, 0.3532], ["N", 0.8333, 0.5, 0.3532], ["N", 0.0, 0.8333, 0.3532], ["N", 1.0, 0.3333, 0.3532], ["H", 0.3333, 1.0, 0.332], ["H", 0.1667, 0.1667, 0.332], ["H", 0.3333, 0.5, 0.332], ["H", 0.5, 0.8333, 0.332], ["H", 0.6667, 0.6667, 0.332], ["H", 0.6667, 0.1667, 0.332], ["H", 0.8333, 0.5, 0.332], ["H", 0.0, 0.8333, 0.332], ["H", 1.0, 0.3333, 0.332], ["Ga", 0.0013, 0.5008, 0.9997], ["Ga", 0.1663, 0.8331, 0.0022], ["Ga", 0.0018, 0.0001, 0.9978], ["Ga", 0.1688, 0.3356, 0.9977], ["Ga", 0.3361, 0.6655, 0.997], ["Ga", 0.3327, 0.1614, 0.9987], ["Ga", 0.4997, 0.4954, 0.0004], ["Ga", 0.6687, 0.8333, 1.0], ["Ga", 0.5033, 0.9966, 0.0001], ["Ga", 0.6673, 0.3323, 0.0025], ["Ga", 0.8343, 0.6658, 0.0035], ["Ga", 0.8333, 0.1662, 0.9989], ["N", 0.1697, 0.6654, 0.0127], ["N", 0.3367, 0.9988, 0.0135], ["N", 0.1676, 0.1674, 0.0118], ["N", 0.3343, 0.4998, 0.0123], ["N", 0.5008, 0.829, 0.013], ["N", 0.4976, 0.3286, 0.0137], ["N", 0.6649, 0.6654, 0.0137], ["N", 0.8358, 0.0009, 0.0122], ["N", 0.6682, 0.164, 0.0135], ["N", 0.8361, 0.4987, 0.0146], ["N", 0.001, 0.837, 0.0142], ["N", 0.0008, 0.3329, 0.0121], ["Ga", 0.1676, 0.6661, 0.0534], ["Ga", 0.3345, 0.0007, 0.0538], ["Ga", 0.1668, 0.1671, 0.0528], ["Ga", 0.333, 0.5002, 0.053], ["Ga", 0.4995, 0.832, 0.0534], ["Ga", 0.4989, 0.3324, 0.0539], ["Ga", 0.6656, 0.6666, 0.0541], ["Ga", 0.8342, 0.0004, 0.0532], ["Ga", 0.667, 0.1657, 0.0539], ["Ga", 0.8343, 0.4997, 0.0545], ["Ga", 0.0005, 0.8351, 0.0543], ["Ga", 0.0003, 0.3331, 0.0531], ["N", 0.0, 0.5, 0.0671], ["N", 0.1667, 0.8333, 0.0671], ["N", 0.0, 0.0, 0.0671], ["N", 0.1667, 0.3333, 0.0671], ["N", 0.3333, 0.6667, 0.0671], ["N", 0.3333, 0.1667, 0.0671], ["N", 0.5, 0.5, 0.0671], ["N", 0.6667, 0.8333, 0.0671], ["N", 0.5, 0.0, 0.0671], ["N", 0.6667, 0.3333, 0.0671], ["N", 0.8333, 0.6667, 0.0671], ["N", 0.8333, 0.1667, 0.0671], ["Ga", 0.0, 0.5, 0.1077], ["Ga", 0.1667, 0.8333, 0.1077], ["Ga", 0.0, 0.0, 0.1077], ["Ga", 0.1667, 0.3333, 0.1077], ["Ga", 0.3333, 0.6667, 0.1077], ["Ga", 0.3333, 0.1667, 0.1077], ["Ga", 0.5, 0.5, 0.1077], ["Ga", 0.6667, 0.8333, 0.1077], ["Ga", 0.5, 0.0, 0.1077], ["Ga", 0.6667, 0.3333, 0.1077], ["Ga", 0.8333, 0.6667, 0.1077], ["Ga", 0.8333, 0.1667, 0.1077], ["N", 0.1667, 0.6667, 0.121], ["N", 0.3333, 1.0, 0.121], ["N", 0.1667, 0.1667, 0.121], ["N", 0.3333, 0.5, 0.121], ["N", 0.5, 0.8333, 0.121], ["N", 0.5, 0.3333, 0.121], ["N", 0.6667, 0.6667, 0.121], ["N", 0.8333, 1.0, 0.121], ["N", 0.6667, 0.1667, 0.121], ["N", 0.8333, 0.5, 0.121], ["N", 0.0, 0.8333, 0.121], ["N", 1.0, 0.3333, 0.121], ["Ga", 0.1667, 0.6667, 0.1616], ["Ga", 0.3333, 1.0, 0.1616], ["Ga", 0.1667, 0.1667, 0.1616], ["Ga", 0.3333, 0.5, 0.1616], ["Ga", 0.5, 0.8333, 0.1616], ["Ga", 0.5, 0.3333, 0.1616], ["Ga", 0.6667, 0.6667, 0.1616], ["Ga", 0.8333, 1.0, 0.1616], ["Ga", 0.6667, 0.1667, 0.1616], ["Ga", 0.8333, 0.5, 0.1616], ["Ga", 0.0, 0.8333, 0.1616], ["Ga", 1.0, 0.3333, 0.1616], ["N", 0.0, 0.5, 0.1749], ["N", 0.1667, 0.8333, 0.1749], ["N", 0.0, 0.0, 0.1749], ["N", 0.1667, 0.3333, 0.1749], ["N", 0.3333, 0.6667, 0.1749], ["N", 0.3333, 0.1667, 0.1749], ["N", 0.5, 0.5, 0.1749], ["N", 0.6667, 0.8333, 0.1749], ["N", 0.5, 0.0, 0.1749], ["N", 0.6667, 0.3333, 0.1749], ["N", 0.8333, 0.6667, 0.1749], ["N", 0.8333, 0.1667, 0.1749], ["Ga", 0.0, 0.5, 0.2155], ["Ga", 0.1667, 0.8333, 0.2155], ["Ga", 0.0, 0.0, 0.2155], ["Ga", 0.1667, 0.3333, 0.2155], ["Ga", 0.3333, 0.6667, 0.2155], ["Ga", 0.3333, 0.1667, 0.2155], ["Ga", 0.5, 0.5, 0.2155], ["Ga", 0.6667, 0.8333, 0.2155], ["Ga", 0.5, 0.0, 0.2155], ["Ga", 0.6667, 0.3333, 0.2155], ["Ga", 0.8333, 0.6667, 0.2155], ["Ga", 0.8333, 0.1667, 0.2155], ["N", 0.1667, 0.6667, 0.2287], ["N", 0.3333, 1.0, 0.2287], ["N", 0.1667, 0.1667, 0.2287], ["N", 0.3333, 0.5, 0.2287], ["N", 0.5, 0.8333, 0.2287], ["N", 0.5, 0.3333, 0.2287], ["N", 0.6667, 0.6667, 0.2287], ["N", 0.8333, 1.0, 0.2287], ["N", 0.6667, 0.1667, 0.2287], ["N", 0.8333, 0.5, 0.2287], ["N", 0.0, 0.8333, 0.2287], ["N", 1.0, 0.3333, 0.2287], ["H", 0.3333, 1.0, 0.2499], ["H", 0.1667, 0.1667, 0.2499], ["H", 0.3333, 0.5, 0.2499], ["H", 0.5, 0.8333, 0.2499], ["H", 0.6667, 0.6667, 0.2499], ["H", 0.6667, 0.1667, 0.2499], ["H", 0.8333, 0.5, 0.2499], ["H", 0.0, 0.8333, 0.2499], ["H", 1.0, 0.3333, 0.2499], ["Y", 0.7122, 0.5236, 0.7003], ["O", 0.1841, 0.7167, 0.9159], ["In", 0.8216, 0.3553, 0.7547], ["O", 0.3648, 0.9779, 0.7811], ["In", 0.3144, 0.856, 0.6446], ["N", 0.9091, 0.0382, 0.7242], ["O", 0.9892, 0.3951, 0.7256], ["In", 0.6659, 0.9484, 0.8488], ["O", 0.4999, 0.9731, 0.9622], ["O", 0.9177, 0.6677, 0.6767], ["O", 0.0048, 0.0105, 0.6205], ["O", 0.7939, 0.156, 0.7749], ["Y", 0.5083, 0.8236, 0.9316], ["Y", 0.1723, 0.5136, 0.9297], ["Y", 0.1612, 0.4842, 0.7586], ["Y", 0.2442, 0.7968, 0.8741], ["In", 0.3321, 0.5892, 0.8387], ["O", 0.2443, 0.7132, 0.8331], ["In", 0.5634, 0.1509, 0.6959], ["O", 0.826, 0.6813, 0.9092], ["O", 0.8593, 0.5516, 0.734], ["O", 0.9208, 0.7093, 0.8047], ["Y", 0.0315, 0.6041, 0.8197], ["O", 0.8475, 0.705, 0.6171], ["O", 0.6792, 0.8374, 0.9608], ["Y", 0.9227, 0.0644, 0.772], ["O", 0.0229, 0.7311, 0.8603], ["Y", 0.7908, 0.2514, 0.8185], ["O", 0.0073, 0.2387, 0.8303], ["N", 0.2948, 0.1745, 0.7353], ["O", 0.8387, 0.6666, 0.9661], ["O", 0.432, 0.9541, 0.9063], ["In", 0.7203, 0.8603, 0.7169], ["Y", 0.1606, 0.1795, 0.644], ["Y", 0.9985, 0.6867, 0.938], ["O", 0.3348, 0.1782, 0.6223], ["N", 0.6133, 0.2099, 0.7372], ["O", 0.824, 0.1663, 0.9597], ["In", 0.9304, 0.2168, 0.7033], ["O", 0.6697, 0.3324, 0.9646], ["In", 0.8569, 0.0298, 0.9347], ["N", 0.2275, 0.4906, 0.8804], ["O", 0.5952, 0.0204, 0.8145], ["In", 0.8536, 0.2935, 0.6397], ["O", 0.5031, 0.3058, 0.685], ["O", 0.9836, 0.4624, 0.7854], ["O", 0.52, 0.7454, 0.8581], ["O", 0.5364, 0.6325, 0.9119], ["O", 0.5884, 0.2608, 0.8421], ["O", 0.3369, 0.0093, 0.8569], ["Y", 0.3342, 0.3673, 0.7053], ["Y", 0.6434, 0.9749, 0.6478], ["O", 0.5164, 0.4877, 0.9622], ["In", 0.5118, 0.3408, 0.6407], ["O", 0.9978, 0.5058, 0.9605], ["O", 0.6721, 0.6557, 0.7254], ["N", 0.9967, 0.4939, 0.6258], ["In", 0.9983, 0.8474, 0.6443], ["In", 0.1808, 0.1917, 0.9372], ["O", 0.3568, 0.2765, 0.9077], ["O", 0.0053, 0.0153, 0.9588], ["O", 0.6603, 0.5407, 0.6577], ["O", 0.0845, 0.0304, 0.7993], ["In", 0.5372, 0.6404, 0.6468], ["In", 0.6807, 0.6607, 0.9435], ["Y", 0.5766, 0.4269, 0.8204], ["O", 0.749, 0.8321, 0.7727], ["O", 0.0229, 0.1829, 0.9094], ["In", 0.2122, 0.0184, 0.767], ["O", 0.7402, 0.1455, 0.8652], ["In", 0.7011, 0.7412, 0.8816], ["O", 0.4568, 0.9504, 0.6788], ["In", 0.0991, 0.0434, 0.7125], ["In", 0.8162, 0.3288, 0.9399], ["O", 0.384, 0.2301, 0.7987], ["In", 0.4309, 0.08, 0.8193], ["Y", 0.5701, 0.0154, 0.7659], ["O", 0.1116, 0.2704, 0.769], ["O", 0.1436, 0.3378, 0.6211], ["Y", 0.3836, 0.7127, 0.7029], ["N", 0.3539, 0.5245, 0.6721], ["O", 0.9043, 0.4334, 0.8472], ["O", 0.1271, 0.9886, 0.673], ["O", 0.1731, 0.3514, 0.9593], ["O", 0.6804, 0.3281, 0.7901], ["O", 0.6476, 0.815, 0.621], ["O", 0.3364, 0.6925, 0.6214], ["In", 0.1953, 0.5243, 0.646], ["O", 0.0484, 0.8563, 0.7402], ["O", 0.4738, 0.4786, 0.6174], ["Y", 0.8228, 0.5153, 0.8795], ["O", 0.5424, 0.8426, 0.7385], ["O", 0.817, 0.8861, 0.8497], ["O", 0.8049, 0.1209, 0.6176], ["O", 0.6541, 0.5457, 0.8612], ["O", 0.6856, 0.3424, 0.6213], ["O", 0.3262, 0.5466, 0.794], ["Y", 0.9883, 0.876, 0.8339], ["Y", 0.2037, 0.2797, 0.8084], ["N", 0.3297, 0.1496, 0.9588], ["O", 0.154, 0.8374, 0.9643], ["Y", 0.0667, 0.6888, 0.7124], ["O", 0.341, 0.6633, 0.9584], ["O", 0.709, 0.9142, 0.9051], ["O", 0.9459, 0.4343, 0.9067], ["O", 0.6134, 0.8101, 0.6792], ["O", 0.6565, 0.3293, 0.9084], ["O", 0.1244, 0.2373, 0.6873], ["Y", 0.831, 0.6918, 0.764], ["In", 0.4996, 0.2875, 0.7603], ["O", 0.3608, 0.5292, 0.7333], ["Y", 0.9997, 0.3065, 0.8736], ["Y", 0.4128, 0.4551, 0.883], ["In", 0.8435, 0.5478, 0.639], ["O", 0.3825, 0.4173, 0.8374], ["O", 0.4929, 0.9971, 0.6213], ["Y", 0.5151, 0.6498, 0.7653], ["Y", 0.5487, 0.1474, 0.881], ["In", 0.5073, 0.3191, 0.9402], ["O", 0.2268, 0.6845, 0.7346], ["In", 0.332, 0.9713, 0.943], ["N", 0.7631, 0.1858, 0.6764], ["O", 0.5961, 0.5112, 0.7757], ["O", 0.2051, 0.6942, 0.6752], ["O", 0.1534, 0.8375, 0.6207]]}, "definitions": "The barrier for holes is the channel's valence edge less the insulator's, and that for electrons is the insulator's conduction edge less the channel's. By our own rule, the glass's valence edge passes over one filled level for every 20 anions, which in oxides usually puts it 0.2 to 0.7 eV under the highest, and with nitrogen can put it further. Its conduction edge passes over up to as many empty levels that are spread over fewer than ten atoms.", "run_times": ["r²SCAN and HSE06 on the channel's crystal (4 atoms): 11 s on 16 vCPUs (Intel Xeon).", "melt, quench and vibrations of the glass with PET-MAD, 6 runs (107 atoms): 1,765 to 1,894 s each on 4 vCPUs (AMD EPYC).", "r²SCAN relaxation of the glass in the DFT code, 6 runs (107 atoms): 150 to 512 s each on 16 vCPUs (AMD EPYC, Intel Xeon).", "levels of the glass in the DFT code, once with HSE06 and twice with dielectric-dependent PBE0, 6 runs (107 atoms): 291 to 744 s each on 16 vCPUs (AMD EPYC, Intel Xeon).", "melt and quench of the insulator on the channel with PET-MAD, 10 runs (293 atoms): 664 to 1,502 s each on 16 vCPUs (AMD EPYC, Intel Xeon).", "r²SCAN relaxation of the stack in the DFT code, 10 runs (383 atoms): 499 to 1,535 s each on 16 vCPUs (Intel Xeon)."]}